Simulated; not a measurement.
{"formula": "Cu2SbSe3", "space_group": "C2/m", "property": "plasma frequency and Fermi velocity", "method": {"name": "r²SCAN+rVV10", "program": "The DFT code and BoltzTraP2 26.3.1", "known_error": "In our tests on 28 metals, its plasma frequencies missed the measured ones by 13% in the median and were mostly too high, most of all in the magnets Fe and FeSn, at 1.7 and 2.6 times the measured."}, "notes": ["BoltzTraP2 interpolated the bands from 1662 irreducible k-points. The sums over the Fermi surface are at 300 K, without spin–orbit coupling. The plasma frequency is Drude's, unscreened. All electrons are taken to have one mean free path λ, which isn't calculated. Correlations that make electrons heavier are left out."], "values": {"plasma_frequency_eV": 2.06, "rms_fermi_velocity_1e5_m_per_s": 2.59, "resistivity_times_mean_free_path_1e-16_ohm_m2": 32.7, "lowest_plasma_frequency_eV": 1.46, "highest_plasma_frequency_eV": 2.84, "resistivity_times_mean_free_path_along_best_axis_1e-16_ohm_m2": 18.3, "resistivity_times_mean_free_path_along_worst_axis_1e-16_ohm_m2": 58.2}, "structure": {"cell": {"a": 21.243, "b": 3.931, "c": 6.81, "beta": 104.59}, "sites": [["Cu", "4i", 0.0445, 0, 0.1566], ["Cu", "4i", 0.2828, 0, 0.598], ["Sb", "4i", 0.3569, 0, 1.0144], ["Se", "4i", 0.0611, 0, 0.7845], ["Se", "4i", 0.246, 0, 0.232], ["Se", "4i", 0.4033, 0, 0.6811]], "relaxed_in": "r²SCAN+rVV10", "starting_structure": "a calculated one from the Alexandria database"}, "ground_state": {"method": "r²SCAN+rVV10", "program": "dft", "energy_above_hull_meV_per_atom": 91, "magnetic_order": "none"}, "notes_on_the_results": {"notes": ["The plasma frequency is 2.84 eV along b, 1.59 normal to the bc plane and 1.46 along c, with a root mean square of 2.06. On their own k-mesh, these sums have 0.56 states per eV and atom at the Fermi level.", "The resistivity times λ is 18.3 × 10⁻¹⁶ Ω m² along b, 49.6 at 5° from the normal to the bc plane and 58.2 at 5° from c, with a harmonic mean of 32.7."]}, "run_times": {"this_property": ["r²SCAN+rVV10 single point with band energies, 8 runs (12 atoms, 160 k-points): from 20 s (bands at 86 k-points) to 1.7 min (bands at 320 k-points) on 16 vCPUs, summing to 6.1 min.", "BoltzTraP2, band interpolation and Boltzmann transport, 4 runs (12 atoms, 7 bands): from 2 s (86 irreducible k-points) to 10 s (1,662 irreducible k-points) on 4 vCPUs (Intel Xeon), summing to 17 s.", "Together these used 98 vCPU-minutes."]}}